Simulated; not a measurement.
{"material": "amorphous Mg₀.₈Sc₀.₂O₁.₁ on Si", "family": "amorphous insulators on silicon, germanium and other cubic channels", "design": {"channel": "Si", "host": "Mg", "guest": "Sc", "share": 0.2, "nitrogen": 0}, "what": "band alignment of amorphous Mg₀.₈Sc₀.₂O₁.₁ and Si(001), as the mean of 10 stacks", "method": "A stack is periodic, with two abrupt interfaces on Si(001), and has no native oxide, interlayer, hydrogen or fixed charge. The insulator has just enough extra anions to take the electrons of the faces' cut bonds. The insulator was melted and quenched between the faces by the learned potential PET-MAD, with every mass set to 25 u, under restraints that keep the channel whole, its back bonds free of anions, the anions apart and the film unpolarised. Then r²SCAN relaxed it for up to about eight steps at one k-point, with the channel's inner planes held, and lined up the two sides by the potentials at their atoms. The insulator's edges are medians over 6 cells of the glass alone, which PET-MAD quenched and r²SCAN relaxed. They are from PBE0 with 1/ε∞ of exact exchange, in one snapshot of PET-MAD's zero-point and 300 K vibrations. The channel's edges are HSE06's at r²SCAN's lattice, with the valence edge raised as spin–orbit coupling raises r²SCAN's. The code is our DFT code, but for the channel's lattice and spin–orbit shift and the glass's ε∞, which are VASP's. The optical permittivity is from r²SCAN in VASP.", "check_against_measurements": {"summary": "This method failed its check, against internal photoemission from one group on 12 channels and photoemission from seven groups on silicon. Between channels, a change in the insulator's conduction edge over the channel's valence edge was 0.68 eV off (root mean square), where 0.5 was allowed and predicting no change gives 0.70. A change of insulator was 0.69 eV off for electrons, against 0.64, and 0.87 for holes, against 0.92. Without silica, both were about twice as far off as predicting no change. Against internal photoemission, the conduction edges of insulators other than silica lay 0.5 eV too low on silicon, on average, and 0.5 eV too high on germanium. Barriers for holes were 0.7 eV too high on average, and Al₂O₃'s and HfO₂'s on silicon 0.9 to 2.3 eV too high. Nine of the alloy channels weren't compared, SiGe among them. The channel's gap, which the barrier for electrons subtracts, is unchecked, as are the density, the permittivity and the bonds.", "properties": {}}, "caveats": ["The potential feels no long-range field, and it sets where the ions near the interface end up, and so the interface's dipole. Melting eight pairs again in r²SCAN moved their mean barriers by up to 0.7 eV, and the standard errors leave that out.", "A stack has a gap if r²SCAN gives it over 0.3 eV at its one k-point. The others are averaged in, and the mean is unsound if they are the majority.", "By our own rule, a cell is partly crystallised if its cations' strongest Bragg peak is over half a perfect crystal's. Glassy ones have 0.15 to 0.4 of it, and some lie between.", "The hybrid's gaps of these glasses can miss those of real films by about 2 eV either way. Silica's is 9.9 eV against a measured 8.9 (Afanas'ev and Stesmans, 2000)."], "against_photoemission": "This very pair wasn't compared. In the check's MgO on Si, the insulator's conduction edge over the channel's valence edge is 0.80 eV below one group's measured value, and the barrier for holes is 0.31 eV above what follows from that group's gap of the insulator. This design may miss by another amount.", "percent_of_stacks_with_a_gap": 90.0, "channel_gap_ev": 1.117, "values": {"electron_barrier_ev": 1.585, "hole_barrier_ev": 3.127, "insulator_gap_ev": 5.828, "density_g_cm3": 3.149, "optical_permittivity": 3.181}, "standard_errors_of_sampling": {"electron_barrier_ev": 0.14, "hole_barrier_ev": 0.139, "insulator_gap_ev": 0.105, "density_g_cm3": 0.056, "optical_permittivity": 0.012}, "standard_deviation_between_stacks_ev": 0.385, "with_the_glass_edges_from": {"r2scan": {"electron_barrier_ev": 0.98, "hole_barrier_ev": 1.651}, "hse06": {"electron_barrier_ev": 1.151, "hole_barrier_ev": 2.434}, "dielectric_dependent_pbe0_at_rest": {"electron_barrier_ev": 1.669, "hole_barrier_ev": 3.249}}, "partly_crystallised_but_counted_with_the_rest": {"stacks": "0 of 10", "cells_of_the_glass": "1 of 6"}, "definitions": "The barrier for holes is the channel's valence edge less the insulator's, and that for electrons is the insulator's conduction edge less the channel's. By our own rule, the glass's valence edge passes over one filled level for every 20 anions, which in oxides usually puts it 0.2 to 0.7 eV under the highest, and with nitrogen can put it further. Its conduction edge passes over up to as many empty levels that are spread over fewer than ten atoms.", "run_times": ["r²SCAN and HSE06 on the channel's crystal in our DFT code (8 atoms): 26 s on 16 vCPUs (Intel Xeon).", "melt, quench and vibrations of the glass with PET-MAD, 6 runs (126 atoms): 2,825 to 3,053 s each on 4 vCPUs (AMD EPYC).", "r²SCAN relaxation of the glass in our DFT code, 6 runs (126 atoms): 140 to 353 s each on 16 vCPUs (AMD EPYC, Intel Xeon).", "levels of the glass in our DFT code, once with HSE06 and twice with dielectric-dependent PBE0, 6 runs (126 atoms): 405 to 973 s each on 16 vCPUs (AMD EPYC, Intel Xeon).", "melt and quench of the insulator on the channel with PET-MAD, 10 runs (251 atoms): 584 to 1,481 s each on 16 vCPUs (AMD EPYC, Intel Xeon).", "r²SCAN relaxation of the stack in our DFT code, 10 runs (251 atoms): 152 to 411 s each on 16 vCPUs (AMD EPYC, Intel Xeon)."]}